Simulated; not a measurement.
{"title": "NH₃(g) → NH₂* + H*, at two top atoms that face each other across a trough (bare Al and bare N) on AlN(10-10)", "sort": "dissociative adsorption", "process": "epitaxy on AlN from the vapour, or its doping, pretreatment or contamination", "equation": "NH₃(g) → NH₂* + H*", "surface": "AlN(10-10): the unreconstructed m-plane. It is clean. The site is two top atoms that face each other across a trough (Al and N), which are bare. In the equation, * marks a group on the surface.", "molecules": ["ammonia"], "series": [{"series": "dissociative adsorption, as the crystal changes (reaction: NH₃(g) → NH₂* + H*; face: (10-10); cover of the other sites: none; site: two top atoms that face each other across a trough)", "what_changes": "the crystal", "here": "AlN, at two top atoms that face each other across a trough (bare Al and bare N)"}, {"series": "dissociative adsorption, as the site changes (reaction: NH₃(g) → NH₂* + H*; crystal: AlN; face: (10-10); cover of the other sites: none)", "what_changes": "the site", "here": "at two top atoms that face each other across a trough (bare Al and bare N)"}, {"series": "dissociative adsorption, as the reaction changes (crystal: AlN; face: (10-10); cover of the other sites: none; at two top atoms that face each other across a trough (bare Al and bare N))", "what_changes": "the reaction", "here": "NH₃(g) → NH₂* + H*"}], "method": {"slab": "The slab has 6 atomic layers, and was built at the bulk's r²SCAN+rVV10 lattice constants. Its lowest two layers are held, as is the underside's ending of H. The top's reconstruction and cover were chosen, and weren't tested against others. For this record DFT relaxed all but the 48 held atoms of the slab's 112 (Al₄₈N₄₈H₁₆), in a periodic cell of 12.42 by 9.95 Å at 90° (1.23 nm²) that is 22.5 Å high.", "dft": "Plane-wave PAW DFT in our DFT code, with a cutoff of 510 eV (around which the plane waves fade out), a 2×2 mesh of k-points shifted from Γ by 0.5 and 0.5 of a step, Gaussian smearing of 0.02 eV and a dipole correction. Each gas is one molecule in a box, at the same cutoff. Structures were converged on r²SCAN+rVV10's own forces, to 0.03 eV/Å unless a doubt says otherwise, by our optimiser, in which a learned potential only chooses the next point. Each energy is then a single point with a search for lower electronic states, magnetic ones included. The values in HSE06-D3(BJ), rev-vdW-DF2, RPBE and ωB97M-V are such single points on r²SCAN+rVV10's structures, and not those methods' own minima or saddles. RPBE has no dispersion term, so can put a state that dispersion binds, as it does a large adsorbed molecule, far too high.", "search": "Paths were searched with the potential PET-MAD (PET-MAD-S 1.6, learned from r²SCAN without spin), with D3(BJ) added. From 2 choices of reacting atoms it relaxed 95 poses with the bonds half made, tried to climb from 3 of them to saddles, and drove the bonds from 10 other starts, and found 8 paths, repeats included. The choices were of these sorts: NH₂ goes to the Al atom and H to the N atom; NH₂ goes to the N atom and H to the Al atom. One of the lowest paths was then tried in DFT. Each saddle has a negative curvature in DFT, and was followed down on both sides. A lower path, or another reaction altogether, may exist. Any barrier between the gas and the path's start wasn't searched for in DFT.", "zero_point_terms": "They are harmonic, from the vibrations of 12 atoms at and around the reacting bonds, with all the others held. Each is for r²SCAN+rVV10's own states, and needn't suit a method whose value is between others.", "warnings": "The optimiser's points go through the program's interface for dynamics, which can warn of a trajectory's energy whenever the search jumps to an unrelated structure. A real change of electronic state at a given structure shows against its single point, and is then listed as a doubt."}, "known_errors": ["This sort of step missed our check against measurements. Against 3 measured activation energies of hydrides' and HCl's sticking on Si(001) and Ge(001), with zero-point terms added and the lowest of our mechanisms for each, r²SCAN+rVV10 was off by 0.33 eV on average (98% of their mean size), and too low in each. On the same structures the error was 0.26 eV (77%) in HSE06-D3(BJ), 0.21 eV (62%) in rev-vdW-DF2, 0.19 eV (57%) in RPBE. An apparent activation energy of sticking is only a rough measure of the saddle's energy from the gas.", "In 94 random steps of this kind, a second search with two to four times the tries found a path more than 0.1 eV lower, or one with no barrier, in 6, where barriers averaged 1.0 eV. Six slower ones hadn't ended, and neither search can find a mechanism that wasn't among its routes.", "On our structures, mostly of non-metals, VASP's single points repeated 133 of r²SCAN+rVV10's barriers to 0.008 eV on average (1% of their mean size), and 159 reaction energies to 0.012 eV (1%). A finer k-mesh moved such values by under 0.01 eV on average (under 1%), and by 0.17 eV at most.", "Energies are electronic ones, extrapolated to no smearing, with no zero-point, thermal or entropy terms and no spin–orbit coupling. They hold for this slab and coverage, and the slab's size wasn't varied for this case."], "reacting_bonds": {"site_and_mechanism": "NH₂ goes to the Al atom and H to the N atom", "bonds_to_form": ["N113–Al2", "H114–N14"], "bonds_to_break": ["N113–H114"]}, "outcome": "One saddle was found on the path.", "values": [{"quantity": "barrier", "definition": "The energy of the saddle less that of the path's start.", "eV": {"r²SCAN+rVV10": 0.14, "HSE06-D3(BJ)": 0.16, "rev-vdW-DF2": 0.14, "RPBE": 0.16, "ωB97M-V": 0.24}, "agreement": "The slab's 4 methods with dispersion span 0.10 eV, or 71% of r²SCAN+rVV10's value.", "zero_point_term_to_add_eV": {"r²SCAN+rVV10": -0.14}}, {"quantity": "saddle's energy from the gas", "definition": "The energy of the saddle less that of the reactants apart. It's negative where the saddle lies below the gas's level.", "eV": {"r²SCAN+rVV10": -1.81, "HSE06-D3(BJ)": -1.8, "rev-vdW-DF2": -1.68, "RPBE": -1.21, "ωB97M-V": -1.65}, "agreement": "The slab's 4 methods with dispersion agree on the sign, and span 0.16 eV, or 9% of r²SCAN+rVV10's value. RPBE, without dispersion, has the same sign as r²SCAN+rVV10.", "zero_point_term_to_add_eV": {"r²SCAN+rVV10": -0.03}}, {"quantity": "reverse barrier", "definition": "The energy of the saddle less that of the path's end.", "eV": {"r²SCAN+rVV10": 0.28, "HSE06-D3(BJ)": 0.3, "rev-vdW-DF2": 0.25, "RPBE": 0.3, "ωB97M-V": 0.41}, "agreement": "The slab's 4 methods with dispersion span 0.16 eV, or 57% of r²SCAN+rVV10's value.", "zero_point_term_to_add_eV": {"r²SCAN+rVV10": -0.06}}, {"quantity": "adsorption energy", "definition": "The energy of the path's start less that of the reactants apart. It's negative where the gas binds, before it reacts. Only places near the reacting sites were searched.", "eV": {"r²SCAN+rVV10": -1.95, "HSE06-D3(BJ)": -1.96, "rev-vdW-DF2": -1.82, "RPBE": -1.37, "ωB97M-V": -1.89}, "agreement": "The slab's 4 methods with dispersion agree on the sign, and span 0.14 eV, or 7% of r²SCAN+rVV10's value. RPBE, without dispersion, has the same sign as r²SCAN+rVV10.", "zero_point_term_to_add_eV": {"r²SCAN+rVV10": 0.11}}, {"quantity": "reaction energy", "definition": "The energy of the path's end less that of the reactants apart. It's negative where the step releases energy. The product is the minimum in which this path ends, and may not be the lowest.", "eV": {"r²SCAN+rVV10": -2.08, "HSE06-D3(BJ)": -2.1, "rev-vdW-DF2": -1.93, "RPBE": -1.51, "ωB97M-V": -2.06}, "agreement": "The slab's 4 methods with dispersion agree on the sign, and span 0.17 eV, or 8% of r²SCAN+rVV10's value. RPBE, without dispersion, has the same sign as r²SCAN+rVV10.", "zero_point_term_to_add_eV": {"r²SCAN+rVV10": 0.04}}], "rate_constants": {"about": "log₁₀ of rates in s⁻¹ over one saddle at one site, by harmonic transition-state theory. Each takes its method's energies, and r²SCAN+rVV10's quantum vibrations of the atoms that the zero-point terms cover, with those under 50 cm⁻¹ raised to that. The spread is that of the methods with dispersion. It isn't the whole error, since tunnelling, other paths, anharmonic motion and the other atoms' entropy are left out. None is given where a barrier is too low for the theory, or from a molecule that the method binds by under 3kT. They haven't been checked against measurements, and aren't rates of growth or etching.", "tables": [{"of": "From the path's start over the saddle. The molecule can desorb instead, so this doesn't rank gases by how readily they react.", "rates": [{"celsius": 1100, "log10_per_second": {"r²SCAN+rVV10": null, "HSE06-D3(BJ)": null, "rev-vdW-DF2": null, "RPBE": null, "ωB97M-V": 12.5}}, {"celsius": 1350, "log10_per_second": {"r²SCAN+rVV10": null, "HSE06-D3(BJ)": null, "rev-vdW-DF2": null, "RPBE": null, "ωB97M-V": 12.6}}]}, {"of": "Backwards from the path's end over the saddle.", "rates": [{"celsius": 1100, "log10_per_second": {"r²SCAN+rVV10": 11.4, "HSE06-D3(BJ)": 11.3, "rev-vdW-DF2": 11.5, "RPBE": 11.3, "ωB97M-V": 10.9}, "spread_in_decades": 0.6}, {"celsius": 1350, "log10_per_second": {"r²SCAN+rVV10": 11.5, "HSE06-D3(BJ)": 11.5, "rev-vdW-DF2": 11.6, "RPBE": 11.4, "ωB97M-V": 11.1}, "spread_in_decades": 0.5}, {"celsius": 1600, "log10_per_second": {"r²SCAN+rVV10": 11.6, "HSE06-D3(BJ)": 11.6, "rev-vdW-DF2": 11.7, "RPBE": 11.6, "ωB97M-V": 11.2}, "spread_in_decades": 0.5}]}]}, "states": {"about": "All of these are r²SCAN+rVV10's, unless a key names another method. An atom's number is its place in the cell, and a bonded neighbour is any atom within about 1.3 times the sum of the covalent radii, which at a saddle can be a mere contact. Energies count from the surface before the step, with any arriving gas far away. An imaginary wavenumber is from DFT's curvature along a direction that the optimiser's model gave, so its size is a lower limit. Stiff vibrations are the harmonic ones above 1300 cm⁻¹, of the atoms around the reacting bonds alone. A slab's gap and edges are those of the whole thin slab at its k-points, surface states and underside included, so they aren't the material's own. Those points omit Γ, so they can overstate even the slab's gap, and serve only to compare states. Where a molecule has no bound empty level, its LUMO is a state of its box. The dipole is the whole cell's, and is positive where its positive end is on top.", "in_order": [{"state": "the surface before the step", "is": "a minimum", "bonded_neighbours_Å": {"Al2": "N6 1.76, N22 1.84, N23 1.84", "N14": "Al10 1.76, Al19 1.83, Al18 1.83"}, "bader_charges_e": {"Al2": 2.43, "N14": -2.42}, "gap_eV": {"r²SCAN+rVV10": 3.45, "HSE06-D3(BJ)": 4.18}, "band_edges_from_the_vacuum_eV": {"r²SCAN+rVV10": {"highest_filled": -5.82, "lowest_empty": -2.37}, "HSE06-D3(BJ)": {"highest_filled": -6.3, "lowest_empty": -2.12}}, "dipole_e_Å": 0.98}, {"state": "the arriving gas", "is": "a molecule of NH₃", "lengths_Å": {"N113–H114": 1.01}, "stiff_vibrations_per_cm": [1670, 1671, 3473, 3592, 3595], "bonded_neighbours_Å": {"N113": "H114 1.01, H115 1.01, H116 1.01", "H114": "N113 1.01"}, "bader_charges_e": {"N113": -1.05, "H114": 0.35}, "homo_lumo_gap_eV": {"r²SCAN+rVV10": 6.23, "HSE06-D3(BJ)": 6.76}}, {"state": "the path's start", "is": "a minimum", "energy_eV": -1.95, "lengths_Å": {"N113–Al2": 1.99, "H114–N14": 1.87, "N113–H114": 1.06}, "stiff_vibrations_per_cm": [1301, 1621, 1661, 2798, 3494, 3561], "bonded_neighbours_Å": {"Al2": "N6 1.79, N22 1.89, N23 1.89, N113 1.99", "N14": "Al10 1.77, Al18 1.85, Al19 1.85", "N113": "H116 1.02, H115 1.02, H114 1.06, Al2 1.99", "H114": "N113 1.06"}, "bader_charges_e": {"Al2": 2.5, "N14": -2.4, "N113": -1.32, "H114": 0.49, "sum over the atoms from the gas": -0.04}, "gap_eV": {"r²SCAN+rVV10": 3.13, "HSE06-D3(BJ)": 3.85}, "dipole_e_Å": 1.42}, {"state": "the saddle", "is": "a saddle", "energy_eV": -1.81, "lengths_Å": {"N113–Al2": 1.92, "H114–N14": 1.33, "N113–H114": 1.31}, "angles_deg": {"H114–N113–Al2": 97, "N113–H114–N14": 161}, "imaginary_wavenumber_per_cm": 1099, "stiff_vibrations_per_cm": [1460, 1539, 1602, 3479, 3555], "bonded_neighbours_Å": {"Al2": "N6 1.80, N22 1.91, N23 1.91, N113 1.92", "N14": "H114 1.33, Al10 1.79, Al19 1.89, Al18 1.89", "N113": "H116 1.02, H115 1.02, H114 1.31, Al2 1.92", "H114": "N113 1.31, N14 1.33"}, "bader_charges_e": {"Al2": 2.5, "N14": -2.3, "N113": -1.4, "H114": 0.5, "sum over the atoms from the gas": -0.17}, "gap_eV": {"r²SCAN+rVV10": 3.02, "HSE06-D3(BJ)": 3.75}, "dipole_e_Å": 1.24}, {"state": "the path's end", "is": "a minimum", "energy_eV": -2.08, "lengths_Å": {"N113–Al2": 1.85, "H114–N14": 1.04, "N113–H114": 2.06}, "stiff_vibrations_per_cm": [1580, 3132, 3491, 3558], "bonded_neighbours_Å": {"Al2": "N6 1.83, N113 1.85, N23 1.95, N22 1.95", "N14": "H114 1.04, Al10 1.83, Al19 1.92, Al18 1.92", "N113": "H115 1.01, H116 1.01, Al2 1.85", "H114": "N14 1.04"}, "bader_charges_e": {"Al2": 2.5, "N14": -2.14, "N113": -1.5, "H114": 0.45, "sum over the atoms from the gas": -0.37}, "gap_eV": {"r²SCAN+rVV10": 2.77, "HSE06-D3(BJ)": 3.52}, "dipole_e_Å": 1.06}]}, "structures": {"about": "Positions in Å of the reacting groups and the atoms that hold them, with the vacuum along +z. The slab is periodic in its plane, so two bonded atoms may be printed a cell apart. The minima and saddles are r²SCAN+rVV10's.", "the path's start": "Al2 4.66 2.57 13.73; N6 4.66 4.36 13.74; Al10 4.66 -2.40 13.52; N14 4.66 -0.64 13.75; Al18 3.10 -0.04 12.94; Al19 6.21 -0.04 12.94; N22 3.12 1.86 12.89; N23 6.19 1.86 12.89; N113 4.66 1.61 15.46; H114 4.66 0.61 15.14; H115 3.84 1.77 16.05; H116 5.47 1.77 16.05", "the saddle": "Al2 4.66 2.55 13.79; N6 4.66 4.35 13.74; Al10 4.66 -2.41 13.53; N14 4.66 -0.63 13.77; Al18 3.08 -0.03 12.92; Al19 6.23 -0.03 12.92; N22 3.12 1.86 12.88; N23 6.20 1.86 12.88; N113 4.66 1.43 15.36; H114 4.66 0.28 14.74; H115 3.85 1.49 15.97; H116 5.47 1.49 15.96", "the path's end": "Al2 4.66 2.58 13.87; N6 4.66 4.40 13.71; Al10 4.66 -2.53 13.53; N14 4.66 -0.71 13.75; Al18 3.07 -0.01 12.93; Al19 6.25 -0.01 12.93; N22 3.13 1.87 12.90; N23 6.18 1.87 12.90; N113 4.66 1.68 15.48; H114 4.66 -0.22 14.66; H115 3.85 1.81 16.09; H116 5.46 1.81 16.09"}, "run_times": ["relaxations with the learned potential PET-MAD and D3(BJ) (112 atoms): 51 s on 8 vCPUs (AMD EPYC).", "search for the step's paths with the learned potential PET-MAD and D3(BJ) (116 atoms): 2,307 s on 16 vCPUs (AMD EPYC).", "r²SCAN+rVV10 relaxation in our DFT code, with the learned potential PET-MAD choosing the steps, 2 runs (112 to 116 atoms): 39 to 45 s each on 16 vCPUs (AMD EPYC).", "r²SCAN+rVV10 single point in our DFT code, with a search for lower electronic states, 5 runs (112 to 116 atoms): 60 to 169 s each on 16 vCPUs (AMD EPYC, Intel Xeon).", "r²SCAN+rVV10 relaxation of a molecule in our DFT code, with the learned potential PET-MAD choosing the steps (4 atoms): 12 s on 8 vCPUs (AMD EPYC).", "r²SCAN+rVV10 single point of a molecule in our DFT code, with a search for lower electronic states (4 atoms): 13 s on 8 vCPUs (AMD EPYC).", "r²SCAN+rVV10 search for saddles and their ends in our DFT code, with the learned potential PET-MAD choosing the steps (116 atoms): 261 s on 16 vCPUs (AMD EPYC).", "rev-vdW-DF2 single point of a molecule in our DFT code, with a search for lower electronic states (4 atoms): 10 s on 8 vCPUs (AMD EPYC).", "RPBE single point of a molecule in our DFT code, with a search for lower electronic states (4 atoms): 6 s on 8 vCPUs (AMD EPYC).", "HSE06-D3(BJ) single point of a molecule in our DFT code, with a search for lower electronic states (4 atoms): 11 s on 8 vCPUs (AMD EPYC).", "ωB97M-V single point of a molecule in our DFT code, with a search for lower electronic states (4 atoms): 32 s on 8 vCPUs (AMD EPYC).", "rev-vdW-DF2 single point in our DFT code, with a search for lower electronic states (112 atoms): 50 s on 16 vCPUs (AMD EPYC).", "RPBE single point in our DFT code, with a search for lower electronic states (112 atoms): 41 s on 16 vCPUs (AMD EPYC).", "HSE06-D3(BJ) single point in our DFT code, with a search for lower electronic states (112 atoms): 19 s on one H200.", "ωB97M-V single point in our DFT code, with a search for lower electronic states (112 atoms): 42 s on one H200.", "rev-vdW-DF2 single points on 3 structures in our DFT code, with a search for lower electronic states (116 atoms): 199 s on 16 vCPUs (AMD EPYC).", "RPBE single points on 3 structures in our DFT code, with a search for lower electronic states (116 atoms): 98 s on 16 vCPUs (AMD EPYC).", "HSE06-D3(BJ) single points on 3 structures in our DFT code, with a search for lower electronic states (116 atoms): 55 s on one H100.", "ωB97M-V single points on 3 structures in our DFT code, with a search for lower electronic states (116 atoms): 109 s on one H100.", "r²SCAN+rVV10 force constants by finite differences in our DFT code, 4 runs (112 to 116 atoms): 601 to 4,563 s each on 16 vCPUs (AMD EPYC, Intel Xeon).", "r²SCAN+rVV10 force constants by finite differences in our DFT code (4 atoms): 40 s on 8 vCPUs (AMD EPYC)."]}